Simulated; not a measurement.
{"formula": "TlRe6Se8Cl3", "space_group": "P-1", "property": "effective masses", "method": {"name": "r²SCAN without spin–orbit coupling or phonons, as the bare bands' conductivity masses, averaged over each edge's carriers at 300 K", "program": "The DFT code and BoltzTraP2 26.3.1"}, "notes": ["A carrier's mass is the harmonic mean over directions.", "The distance to the next band is the least at one k-point, among the states within 0.1 eV of the edge.", "Spin–orbit coupling on its heavy atoms can change the masses markedly.", "Coordinates of k are in the reciprocal axes of the conventional cell.", "The remaining notes are on the crystal's structure and ground state.", "The gap in r²SCAN is typically 20 to 30% too narrow, by our tests."], "caution": "Some of these results are doubtful; see the notes after them.", "values": {"electron_mass_mₑ": 7.5, "electron_masses_by_direction_mₑ": {"at 11° from the normal to the bc plane": 4.1, "at 8° from c": 7.5, "at 2° from the normal to the ac plane": 45}, "electron_density_of_states_mass_mₑ": 7.6, "effective_density_of_conduction_states_at_300_K_per_cm3": 5.3e+20, "conduction_bottom_at": "near k = (0.29, 0.24, 0.22)", "distance_to_the_next_conduction_band_eV": 0.06, "hole_mass_mₑ": 3.2, "hole_masses_by_direction_mₑ": {"at 19° from the normal to the ab plane": 1.3, "at 18° from a": 7.4, "at 4° from b": 20}, "hole_density_of_states_mass_mₑ": 5.9, "effective_density_of_valence_states_at_300_K_per_cm3": 3.6e+20, "valence_top_at": "near k = (−0.25, 0.25, 0.08)", "distance_to_the_next_valence_band_eV": 0.01}, "structure": {"cell": {"a": 9.093, "b": 9.108, "c": 11.182, "alpha": 90.56, "beta": 109.67, "gamma": 94.63}, "sites": [["Tl", "2i", 0.0461, 0.3579, 0.1427], ["Re", "2i", 0.1406, 0.0506, 0.6503], ["Re", "2i", 0.3004, 0.2581, 0.815], ["Re", "2i", 0.3026, 0.2617, 0.5817], ["Re", "2i", 0.3907, 0.992, 0.8366], ["Re", "2i", 0.3926, 0.9916, 0.6035], ["Re", "2i", 0.4426, 0.8006, 0.2318], ["Se", "2i", 0.0626, 0.3111, 0.6329], ["Se", "2i", 0.1437, 0.0474, 0.8765], ["Se", "2i", 0.1559, 0.0557, 0.4207], ["Se", "2i", 0.2316, 0.7943, 0.6747], ["Se", "2i", 0.3693, 0.0635, 0.2139], ["Se", "2i", 0.4462, 0.7872, 0.4585], ["Se", "2i", 0.4486, 0.7879, 0.0078], ["Se", "2i", 0.463, 0.455, 0.7457], ["Cl", "2i", 0.17, 0.7029, 0.1569], ["Cl", "2i", 0.2372, 0.4327, 0.9519], ["Cl", "2i", 0.2478, 0.4404, 0.4202]], "relaxed_in": "r²SCAN", "starting_structure": "a calculated one from the Materials Project"}, "ground_state": {"method": "r²SCAN", "program": "dft", "energy_above_hull_meV_per_atom": 0, "magnetic_order": "none"}, "notes_on_the_results": {"notes": ["HSE06 puts the valence top at Γ, so the holes' masses may differ from these.", "With spin–orbit coupling the valence top is at Γ, so the holes' masses may differ from these."], "on_the_method": {"known_error": "We have no test on bands as narrow as its electrons' and holes', whose masses depend strongly on the functional, and whose real carriers often hop as small polarons."}}, "run_times": {"this_property": ["r²SCAN single point with band energies, 6 runs (36 atoms, 12 k-points): from 17 s (bands at 2 k-points) to 3.9 min (bands at 320 k-points) on 16 vCPUs, summing to 14 min.", "BoltzTraP2, band interpolation and Boltzmann transport (36 atoms, 12 bands, 534 irreducible k-points): 7 s on 4 vCPUs (AMD EPYC).", "Together these used 3.6 vCPU-hours."]}}